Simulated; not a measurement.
{"formula": "CeSc3(BO3)4", "space_group": "R32", "property": "electric field gradients and quadrupole couplings", "method": {"name": "r²SCAN+U (U = 1 eV on Ce)", "program": "dft", "known_error": "In our tests on 74 crystals, none a known magnet or with a U, 83 quadrupole couplings lay typically 10% from the measured ones, but small ones can be far off, and in four salts with nearly degenerate d orbitals Fe's Mössbauer splittings were mostly 1.6 to 3 times too large."}, "notes": ["The gradients are for atoms at rest. Vzz is the tensor's principal value of largest size. A coupling is the size of eQVzz/h, for the isotope's tabulated quadrupole moment Q (Stone, IAEA, INDC(NDS)-0833, 2021). A site's number counts its element's sites in the structure's order.", "Spin–orbit coupling is left out, which can move the gradients at and beside Ce. In our tests it moved some heavy elements' by next to nothing, and Bi's in Bi₂Se₃ by over half.", "The gradients are those of the magnetic state, whose order, uneven filling of the orbitals or slight distortion can give a site a gradient or an asymmetry that the structure's symmetry forbids. Where it makes a site's atoms differ, the largest is given. An NQR line leaves out the hyperfine field of that order, which would split it.", "The remaining notes are on the crystal's structure and ground state.", "In our tests on UO₂, CeO₂ and CeF₃, the gap in r²SCAN+U was about 1 to 3 eV too narrow (against the measured gaps in Chen and Kaltsoyannis, J. Phys. Chem. C 126, 11426, 2022; Lukens et al., Chemical Science, 2023; and Itoh et al., Journal of Luminescence, 2009).", "r²SCAN+U can choose the wrong magnetic order, or give one to a crystal that really has none."], "caution": "Some of these results are doubtful; see the notes after them.", "values": {"sites": {"Ce": {"Vzz_1e21_V_per_m2": null}, "Sc": {"Vzz_1e21_V_per_m2": -1.73, "asymmetry": 0.09, "isotope": "45Sc", "quadrupole_coupling_size_MHz": 9.21, "highest_NQR_line_MHz": 1.97}, "B1": {"Vzz_1e21_V_per_m2": 2.81, "asymmetry": 0.0, "Vzz_axis": "along c", "isotope": "11B", "quadrupole_coupling_size_MHz": 2.76, "highest_NQR_line_MHz": 1.38}, "B2": {"Vzz_1e21_V_per_m2": 2.75, "asymmetry": 0.06, "Vzz_axis": "at 89° to its shortest bond (to O)", "isotope": "11B", "quadrupole_coupling_size_MHz": 2.7, "highest_NQR_line_MHz": 1.35}, "O1": {"Vzz_1e21_V_per_m2": -6.29, "asymmetry": 0.82, "isotope": "17O", "quadrupole_coupling_size_MHz": 3.89, "highest_NQR_line_MHz": 1.06}, "O2": {"Vzz_1e21_V_per_m2": -5.27, "asymmetry": 0.93, "isotope": "17O", "quadrupole_coupling_size_MHz": 3.26, "highest_NQR_line_MHz": 0.873}, "O3": {"Vzz_1e21_V_per_m2": -5.54, "asymmetry": 0.91, "isotope": "17O", "quadrupole_coupling_size_MHz": 3.43, "highest_NQR_line_MHz": 0.92}}}, "structure": {"cell": {"a": 9.818, "c": 7.959}, "sites": [["Ce", "3a", 0, 0, 0], ["Sc", "9d", 0.4515, 0, 0], ["B", "3b", 0, 0, 0.5], ["B", "9e", 0.5503, 0, 0.5], ["O", "9e", 0.1404, 0, 0.5], ["O", "9e", 0.4101, 0, 0.5], ["O", "18f", 0.0206, 0.8082, 0.1812]], "relaxed_in": "r²SCAN+U (U = 1 eV on Ce)", "starting_structure": "a measured one from the Crystallography Open Database"}, "ground_state": {"method": "r²SCAN+U", "program": "dft", "energy_above_hull_meV_per_atom": 0, "magnetic_order": "ferromagnetic", "kind_of_order_is_decided_in_this_method": false}, "notes_on_the_results": {"notes": ["In 10²¹ V/m², Vzz comes out as −5.0 (asymmetry 0.00) at Ce. That isn't given as a value, since the f shell may be partly filled, and this calculation can't be relied on for which of its orbitals are filled.", "By Löwdin's projections, B1's p orbital along the axis of Vzz holds 0.51 electrons, and the two across it 0.64 each on average; B2's p orbital along the axis of Vzz holds 0.51 electrons, and the two across it 0.64 each on average. These counts move charge from anions to cations, so they compare only between sites with like neighbours, and to about 0.03 electron. In our tests an imbalance of under 0.2 electron followed the gradient poorly.", "Where the asymmetry is near 1, Vzz's sign and axis say little.", "The remaining notes are on the crystal's structure and ground state.", "Learned potentials relaxed some other structures of this formula and put them higher, and DFT didn't calculate them, so one may still be lower.", "The magnetic order is undecided, since the lowest states are too close to rank with confidence.", "The electrons with a U may settle in several states, and this is the lowest that a search found in this cell."]}, "run_times": {"this_property": ["r²SCAN+U single point with electric field gradients (20 atoms, 6×6×6 k-mesh, spin-polarised): 27 s on 16 vCPUs (AMD EPYC).", "r²SCAN+U single point (20 atoms, 6×6×6 k-mesh, spin-polarised): 32 s on 16 vCPUs (AMD EPYC).", "Together these used 16 vCPU-minutes."]}}